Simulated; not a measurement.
{"material": "amorphous Y₀.₆Zn₀.₄O₁.₃ on GaN", "family": "amorphous insulators on GaN and silicon carbide", "design": {"channel": "GaN", "host": "Y", "guest": "Zn", "share": 0.4, "nitrogen": 0}, "what": "one periodic stack of amorphous Y₀.₆Zn₀.₄O₁.₃ and GaN(0001), with two interfaces", "formula": "Ga120Y30Zn20H18N120O74", "method": "Quenched from the melt with the learned potential PET-MAD, and partly relaxed in r²SCAN with the channel's inner planes held. The barriers use this stack's line-up, HSE06 edges for the channel, and dielectric-dependent PBE0 edges for the vibrating glass. The channel is two mirrored halves, whose backs are capped with hydrogen and face each other across a gap.", "check_against_measurements": {"summary": "Barriers for holes were compared with 18 photoemission values from three groups, mostly of simple oxides on GaN. A change of insulator within one group's values was 0.63 eV off, against 1.03 eV for predicting no change, but among the metal oxides alone it was hardly better than predicting no change. Barriers for electrons failed the same check (1.6 eV off, no better than no change), and oxynitrides, the interface's own dipole and the other properties are unchecked.", "properties": {"barrier for holes": {"bar": "missed, with an error in a change of 0.63 eV, where 0.5 was allowed and predicting no change gives 1.03", "least_change_taken_as_resolved": "0.65 eV"}}, "failed": {"barrier for electrons": "an error in a change of 1.63 eV, against a bar of 0.50 and 1.60 for predicting no change"}}, "known_limit": "Against 12 measured cases on GaN and SiC, ten of this method's conduction edges were within about 0.8 eV, as often high as low. MgO's was about 3 eV too low, and that of an oxide of Al and Ti 1.5 eV too high. So a change in the barrier for electrons between insulators was no better than predicting none.", "caveats": ["By our own rule, a cell is partly crystallised if its cations' strongest Bragg peak is over half a perfect crystal's. Glassy ones have 0.15 to 0.4 of it, and some lie between.", "The hybrid's gaps of these glasses can miss those of real films by about 2 eV either way. Silica's is 9.9 eV against a measured 8.9 (Afanas'ev and Stesmans, 2000), and MgO's barriers on GaN are 2.3 eV for holes and 0.1 for electrons, against a measured 1.2 and 2.8 (Supardan and colleagues, 2019)."], "quench_ps": 13.8, "partly_crystallised": false, "strongest_bragg_peak_of_the_cations": 0.178, "barriers_ev": {"electrons": -0.189, "holes": 1.801}, "r2scan_gap_at_one_k_point_ev": 1.751, "largest_force_left_ev_angstrom": 0.067, "structure_from_learned_potential": {"lattice_angstrom": [[9.567, 5.524, 0.0], [-9.567, 5.524, 0.0], [0.0, 0.0, 48.067]], "sites_fractional": [["Ga", 1.0, 0.507, 0.5826], ["Ga", 0.1647, 0.8342, 0.5838], ["Ga", 0.0033, 0.0038, 0.5846], ["Ga", 0.1636, 0.3395, 0.5832], ["Ga", 0.3354, 0.6697, 0.5861], ["Ga", 0.3351, 0.1692, 0.5841], ["Ga", 0.4965, 0.4993, 0.5863], ["Ga", 0.6666, 0.8344, 0.5857], ["Ga", 0.4955, 0.998, 0.5822], ["Ga", 0.6683, 0.3365, 0.5825], ["Ga", 0.8295, 0.6718, 0.5843], ["Ga", 0.8337, 0.1684, 0.5835], ["N", 0.1705, 0.6699, 0.5707], ["N", 0.3303, 0.0019, 0.57], ["N", 0.1689, 0.1723, 0.571], ["N", 0.334, 0.5031, 0.571], ["N", 0.501, 0.8326, 0.5707], ["N", 0.4998, 0.3362, 0.571], ["N", 0.6605, 0.6665, 0.5713], ["N", 0.8332, 0.0002, 0.5714], ["N", 0.665, 0.1665, 0.5702], ["N", 0.8333, 0.5064, 0.57], ["N", 0.9995, 0.8364, 0.5703], ["N", 0.996, 0.337, 0.5699], ["Ga", 0.1681, 0.6674, 0.53], ["Ga", 0.3326, 0.0003, 0.5296], ["Ga", 0.167, 0.1672, 0.5302], ["Ga", 0.3342, 0.5009, 0.5304], ["Ga", 0.5002, 0.8323, 0.5302], ["Ga", 0.4996, 0.3341, 0.5301], ["Ga", 0.6654, 0.6664, 0.5305], ["Ga", 0.8331, 0.9993, 0.5304], ["Ga", 0.6666, 0.1666, 0.5297], ["Ga", 0.8336, 0.5014, 0.5296], ["Ga", 0.9999, 0.8337, 0.53], ["Ga", 0.9995, 0.3337, 0.5295], ["N", 0.0, 0.5, 0.5164], ["N", 0.1667, 0.8333, 0.5164], ["N", 0.0, 0.0, 0.5164], ["N", 0.1667, 0.3333, 0.5164], ["N", 0.3333, 0.6667, 0.5164], ["N", 0.3333, 0.1667, 0.5164], ["N", 0.5, 0.5, 0.5164], ["N", 0.6667, 0.8333, 0.5164], ["N", 0.5, 0.0, 0.5164], ["N", 0.6667, 0.3333, 0.5164], ["N", 0.8333, 0.6667, 0.5164], ["N", 0.8333, 0.1667, 0.5164], ["Ga", 0.0, 0.5, 0.4756], ["Ga", 0.1667, 0.8333, 0.4756], ["Ga", 0.0, 0.0, 0.4756], ["Ga", 0.1667, 0.3333, 0.4756], ["Ga", 0.3333, 0.6667, 0.4756], ["Ga", 0.3333, 0.1667, 0.4756], ["Ga", 0.5, 0.5, 0.4756], ["Ga", 0.6667, 0.8333, 0.4756], ["Ga", 0.5, 0.0, 0.4756], ["Ga", 0.6667, 0.3333, 0.4756], ["Ga", 0.8333, 0.6667, 0.4756], ["Ga", 0.8333, 0.1667, 0.4756], ["N", 0.1667, 0.6667, 0.4623], ["N", 0.3333, 1.0, 0.4623], ["N", 0.1667, 0.1667, 0.4623], ["N", 0.3333, 0.5, 0.4623], ["N", 0.5, 0.8333, 0.4623], ["N", 0.5, 0.3333, 0.4623], ["N", 0.6667, 0.6667, 0.4623], ["N", 0.8333, 1.0, 0.4623], ["N", 0.6667, 0.1667, 0.4623], ["N", 0.8333, 0.5, 0.4623], ["N", 0.0, 0.8333, 0.4623], ["N", 1.0, 0.3333, 0.4623], ["Ga", 0.1667, 0.6667, 0.4216], ["Ga", 0.3333, 1.0, 0.4216], ["Ga", 0.1667, 0.1667, 0.4216], ["Ga", 0.3333, 0.5, 0.4216], ["Ga", 0.5, 0.8333, 0.4216], ["Ga", 0.5, 0.3333, 0.4216], ["Ga", 0.6667, 0.6667, 0.4216], ["Ga", 0.8333, 1.0, 0.4216], ["Ga", 0.6667, 0.1667, 0.4216], ["Ga", 0.8333, 0.5, 0.4216], ["Ga", 0.0, 0.8333, 0.4216], ["Ga", 1.0, 0.3333, 0.4216], ["N", 0.0, 0.5, 0.4083], ["N", 0.1667, 0.8333, 0.4083], ["N", 0.0, 0.0, 0.4083], ["N", 0.1667, 0.3333, 0.4083], ["N", 0.3333, 0.6667, 0.4083], ["N", 0.3333, 0.1667, 0.4083], ["N", 0.5, 0.5, 0.4083], ["N", 0.6667, 0.8333, 0.4083], ["N", 0.5, 0.0, 0.4083], ["N", 0.6667, 0.3333, 0.4083], ["N", 0.8333, 0.6667, 0.4083], ["N", 0.8333, 0.1667, 0.4083], ["Ga", 0.0, 0.5, 0.3676], ["Ga", 0.1667, 0.8333, 0.3676], ["Ga", 0.0, 0.0, 0.3676], ["Ga", 0.1667, 0.3333, 0.3676], ["Ga", 0.3333, 0.6667, 0.3676], ["Ga", 0.3333, 0.1667, 0.3676], ["Ga", 0.5, 0.5, 0.3676], ["Ga", 0.6667, 0.8333, 0.3676], ["Ga", 0.5, 0.0, 0.3676], ["Ga", 0.6667, 0.3333, 0.3676], ["Ga", 0.8333, 0.6667, 0.3676], ["Ga", 0.8333, 0.1667, 0.3676], ["N", 0.1667, 0.6667, 0.3543], ["N", 0.3333, 1.0, 0.3543], ["N", 0.1667, 0.1667, 0.3543], ["N", 0.3333, 0.5, 0.3543], ["N", 0.5, 0.8333, 0.3543], ["N", 0.5, 0.3333, 0.3543], ["N", 0.6667, 0.6667, 0.3543], ["N", 0.8333, 1.0, 0.3543], ["N", 0.6667, 0.1667, 0.3543], ["N", 0.8333, 0.5, 0.3543], ["N", 0.0, 0.8333, 0.3543], ["N", 1.0, 0.3333, 0.3543], ["H", 0.3333, 1.0, 0.333], ["H", 0.1667, 0.1667, 0.333], ["H", 0.3333, 0.5, 0.333], ["H", 0.5, 0.8333, 0.333], ["H", 0.6667, 0.6667, 0.333], ["H", 0.6667, 0.1667, 0.333], ["H", 0.8333, 0.5, 0.333], ["H", 0.0, 0.8333, 0.333], ["H", 1.0, 0.3333, 0.333], ["Ga", 0.0039, 0.4934, 0.9999], ["Ga", 0.1633, 0.8285, 0.9991], ["Ga", 0.0019, 0.9997, 0.0001], ["Ga", 0.1691, 0.3306, 0.0015], ["Ga", 0.3359, 0.6693, 0.0005], ["Ga", 0.3381, 0.1692, 0.9998], ["Ga", 0.5071, 0.5, 0.0001], ["Ga", 0.6654, 0.8335, 0.9963], ["Ga", 0.5015, 0.0046, 0.9999], ["Ga", 0.6763, 0.3424, 0.0008], ["Ga", 0.8322, 0.6741, 0.0013], ["Ga", 0.8358, 0.1645, 0.0002], ["N", 0.1675, 0.6647, 0.013], ["N", 0.3314, 0.9978, 0.0126], ["N", 0.1703, 0.1654, 0.0138], ["N", 0.3377, 0.5013, 0.013], ["N", 0.5028, 0.8375, 0.0126], ["N", 0.5047, 0.3335, 0.0137], ["N", 0.6635, 0.6705, 0.0136], ["N", 0.8323, 0.9963, 0.0126], ["N", 0.6706, 0.1703, 0.013], ["N", 0.842, 0.507, 0.0136], ["N", 0.0037, 0.8363, 0.0143], ["N", 0.0013, 0.3289, 0.0142], ["Ga", 0.1666, 0.6666, 0.0537], ["Ga", 0.3327, 0.9994, 0.0535], ["Ga", 0.167, 0.166, 0.0541], ["Ga", 0.3344, 0.5005, 0.0538], ["Ga", 0.5014, 0.8341, 0.0534], ["Ga", 0.5005, 0.3333, 0.0541], ["Ga", 0.666, 0.6679, 0.0538], ["Ga", 0.8327, 0.9986, 0.0533], ["Ga", 0.6673, 0.1671, 0.0538], ["Ga", 0.8349, 0.5013, 0.0539], ["Ga", 0.001, 0.834, 0.0542], ["Ga", 0.9999, 0.3328, 0.0544], ["N", 0.0, 0.5, 0.0673], ["N", 0.1667, 0.8333, 0.0673], ["N", 0.0, 0.0, 0.0673], ["N", 0.1667, 0.3333, 0.0673], ["N", 0.3333, 0.6667, 0.0673], ["N", 0.3333, 0.1667, 0.0673], ["N", 0.5, 0.5, 0.0673], ["N", 0.6667, 0.8333, 0.0673], ["N", 0.5, 0.0, 0.0673], ["N", 0.6667, 0.3333, 0.0673], ["N", 0.8333, 0.6667, 0.0673], ["N", 0.8333, 0.1667, 0.0673], ["Ga", 0.0, 0.5, 0.1081], ["Ga", 0.1667, 0.8333, 0.1081], ["Ga", 0.0, 0.0, 0.1081], ["Ga", 0.1667, 0.3333, 0.1081], ["Ga", 0.3333, 0.6667, 0.1081], ["Ga", 0.3333, 0.1667, 0.1081], ["Ga", 0.5, 0.5, 0.1081], ["Ga", 0.6667, 0.8333, 0.1081], ["Ga", 0.5, 0.0, 0.1081], ["Ga", 0.6667, 0.3333, 0.1081], ["Ga", 0.8333, 0.6667, 0.1081], ["Ga", 0.8333, 0.1667, 0.1081], ["N", 0.1667, 0.6667, 0.1214], ["N", 0.3333, 1.0, 0.1214], ["N", 0.1667, 0.1667, 0.1214], ["N", 0.3333, 0.5, 0.1214], ["N", 0.5, 0.8333, 0.1214], ["N", 0.5, 0.3333, 0.1214], ["N", 0.6667, 0.6667, 0.1214], ["N", 0.8333, 1.0, 0.1214], ["N", 0.6667, 0.1667, 0.1214], ["N", 0.8333, 0.5, 0.1214], ["N", 0.0, 0.8333, 0.1214], ["N", 1.0, 0.3333, 0.1214], ["Ga", 0.1667, 0.6667, 0.1621], ["Ga", 0.3333, 1.0, 0.1621], ["Ga", 0.1667, 0.1667, 0.1621], ["Ga", 0.3333, 0.5, 0.1621], ["Ga", 0.5, 0.8333, 0.1621], ["Ga", 0.5, 0.3333, 0.1621], ["Ga", 0.6667, 0.6667, 0.1621], ["Ga", 0.8333, 1.0, 0.1621], ["Ga", 0.6667, 0.1667, 0.1621], ["Ga", 0.8333, 0.5, 0.1621], ["Ga", 0.0, 0.8333, 0.1621], ["Ga", 1.0, 0.3333, 0.1621], ["N", 0.0, 0.5, 0.1754], ["N", 0.1667, 0.8333, 0.1754], ["N", 0.0, 0.0, 0.1754], ["N", 0.1667, 0.3333, 0.1754], ["N", 0.3333, 0.6667, 0.1754], ["N", 0.3333, 0.1667, 0.1754], ["N", 0.5, 0.5, 0.1754], ["N", 0.6667, 0.8333, 0.1754], ["N", 0.5, 0.0, 0.1754], ["N", 0.6667, 0.3333, 0.1754], ["N", 0.8333, 0.6667, 0.1754], ["N", 0.8333, 0.1667, 0.1754], ["Ga", 0.0, 0.5, 0.2161], ["Ga", 0.1667, 0.8333, 0.2161], ["Ga", 0.0, 0.0, 0.2161], ["Ga", 0.1667, 0.3333, 0.2161], ["Ga", 0.3333, 0.6667, 0.2161], ["Ga", 0.3333, 0.1667, 0.2161], ["Ga", 0.5, 0.5, 0.2161], ["Ga", 0.6667, 0.8333, 0.2161], ["Ga", 0.5, 0.0, 0.2161], ["Ga", 0.6667, 0.3333, 0.2161], ["Ga", 0.8333, 0.6667, 0.2161], ["Ga", 0.8333, 0.1667, 0.2161], ["N", 0.1667, 0.6667, 0.2294], ["N", 0.3333, 1.0, 0.2294], ["N", 0.1667, 0.1667, 0.2294], ["N", 0.3333, 0.5, 0.2294], ["N", 0.5, 0.8333, 0.2294], ["N", 0.5, 0.3333, 0.2294], ["N", 0.6667, 0.6667, 0.2294], ["N", 0.8333, 1.0, 0.2294], ["N", 0.6667, 0.1667, 0.2294], ["N", 0.8333, 0.5, 0.2294], ["N", 0.0, 0.8333, 0.2294], ["N", 1.0, 0.3333, 0.2294], ["H", 0.3333, 1.0, 0.2507], ["H", 0.1667, 0.1667, 0.2507], ["H", 0.3333, 0.5, 0.2507], ["H", 0.5, 0.8333, 0.2507], ["H", 0.6667, 0.6667, 0.2507], ["H", 0.6667, 0.1667, 0.2507], ["H", 0.8333, 0.5, 0.2507], ["H", 0.0, 0.8333, 0.2507], ["H", 1.0, 0.3333, 0.2507], ["Y", 0.3456, 0.5003, 0.9436], ["Y", 0.3996, 0.4474, 0.7038], ["O", 0.9584, 0.7595, 0.6725], ["O", 0.8905, 0.5636, 0.7287], ["O", 0.9492, 0.275, 0.8424], ["O", 0.3709, 0.1209, 0.7432], ["O", 0.9095, 0.3561, 0.672], ["Zn", 0.9811, 0.6832, 0.6371], ["O", 0.5063, 0.0227, 0.9613], ["O", 0.484, 0.6841, 0.6876], ["Y", 0.4986, 0.7593, 0.8297], ["Y", 0.6848, 0.1953, 0.9385], ["O", 0.0351, 0.9619, 0.7999], ["O", 0.1917, 0.2341, 0.8508], ["O", 0.1068, 0.574, 0.8561], ["O", 0.3513, 0.2456, 0.6804], ["O", 0.2176, 0.3125, 0.7937], ["O", 0.3475, 0.675, 0.9619], ["O", 0.1632, 0.6525, 0.6849], ["Y", 0.9563, 0.4627, 0.8234], ["O", 0.5343, 0.4715, 0.745], ["Y", 0.7501, 0.194, 0.76], ["O", 0.9424, 0.1001, 0.9079], ["O", 0.5459, 0.1299, 0.6661], ["O", 0.7649, 0.9864, 0.6801], ["O", 0.3327, 0.8525, 0.9002], ["Y", 0.8062, 0.104, 0.8747], ["O", 0.7703, 0.3567, 0.7908], ["O", 0.8175, 0.5423, 0.8416], ["Zn", 0.25, 0.6699, 0.7696], ["Y", 0.9359, 0.6142, 0.946], ["O", 0.9958, 0.5224, 0.6218], ["O", 0.1589, 0.8276, 0.622], ["O", 0.2694, 0.9536, 0.6937], ["O", 0.0471, 0.0734, 0.6785], ["O", 0.826, 0.694, 0.9645], ["Y", 0.1731, 0.4233, 0.8656], ["O", 0.8392, 0.1608, 0.9613], ["O", 0.1758, 0.3347, 0.9635], ["O", 0.52, 0.4352, 0.8042], ["Zn", 0.2072, 0.9884, 0.8203], ["O", 0.7017, 0.8294, 0.7482], ["O", 0.3399, 0.6598, 0.6248], ["O", 0.4708, 0.9691, 0.6198], ["O", 0.4337, 0.7208, 0.7868], ["Zn", 0.6354, 0.8546, 0.7072], ["O", 0.6652, 0.8385, 0.626], ["Zn", 0.3131, 0.6613, 0.7035], ["Y", 0.872, 0.8768, 0.6514], ["O", 0.2391, 0.2814, 0.7352], ["O", 0.4881, 0.4897, 0.6257], ["O", 0.9375, 0.2864, 0.7294], ["Y", 0.1891, 0.215, 0.645], ["O", 0.1724, 0.9895, 0.8955], ["Zn", 0.8743, 0.4049, 0.7077], ["Zn", 0.041, 0.8365, 0.7705], ["O", 0.5101, 0.4845, 0.9615], ["Zn", 0.894, 0.5314, 0.768], ["Y", 0.3818, 0.2845, 0.7703], ["Y", 0.1237, 0.7525, 0.8803], ["O", 0.0089, 0.0108, 0.9617], ["O", 0.0204, 0.0248, 0.6227], ["Y", 0.8816, 0.7796, 0.8288], ["O", 0.8561, 0.6759, 0.7846], ["O", 0.5524, 0.9696, 0.8485], ["O", 0.9139, 0.1355, 0.7754], ["Y", 0.1563, 0.516, 0.649], ["Zn", 0.6781, 0.4662, 0.7207], ["O", 0.0622, 0.5128, 0.7827], ["Zn", 0.8379, 0.345, 0.6351], ["Zn", 0.5538, 0.8712, 0.7626], ["O", 0.9207, 0.618, 0.9014], ["O", 0.3484, 0.1745, 0.9611], ["Zn", 0.3718, 0.994, 0.7713], ["O", 0.6961, 0.3671, 0.9624], ["O", 0.6037, 0.4843, 0.6868], ["Y", 0.7566, 0.4172, 0.8826], ["Y", 0.0683, 0.7543, 0.7065], ["O", 0.8294, 0.6993, 0.6217], ["Zn", 0.3523, 0.388, 0.8263], ["Y", 0.6371, 0.6425, 0.7764], ["Y", 0.959, 0.2048, 0.6895], ["O", 0.8257, 0.1716, 0.6222], ["O", 0.565, 0.0351, 0.784], ["Y", 0.015, 0.3088, 0.9337], ["O", 0.147, 0.351, 0.6209], ["O", 0.8496, 0.303, 0.9023], ["Y", 0.1754, 0.0038, 0.9404], ["O", 0.0196, 0.9217, 0.7366], ["O", 0.0985, 0.8378, 0.8426], ["Zn", 0.5173, 0.3296, 0.9454], ["O", 0.5726, 0.9727, 0.7285], ["O", 0.6578, 0.8552, 0.9574], ["O", 0.2771, 0.5667, 0.7382], ["O", 0.3777, 0.1116, 0.805], ["Y", 0.3225, 0.985, 0.6465], ["O", 0.2052, 0.8168, 0.7643], ["O", 0.2058, 0.438, 0.9088], ["Y", 0.4697, 0.0589, 0.8813], ["Y", 0.5412, 0.3499, 0.6504], ["Zn", 0.0715, 0.0655, 0.8773], ["Y", 0.4712, 0.8557, 0.9353], ["Y", 0.6507, 0.0231, 0.6447], ["O", 0.5666, 0.2703, 0.909], ["Y", 0.1224, 0.3658, 0.7571], ["O", 0.188, 0.3765, 0.6788], ["O", 0.6781, 0.7522, 0.817], ["Zn", 0.6563, 0.3969, 0.8195], ["Zn", 0.5039, 0.6622, 0.6403], ["Zn", 0.8969, 0.9755, 0.755], ["Zn", 0.8423, 0.985, 0.9437], ["Y", 0.1948, 0.0925, 0.7114], ["O", 0.62, 0.2502, 0.8496], ["O", 0.0001, 0.47, 0.9615], ["O", 0.6211, 0.0289, 0.9054], ["O", 0.6818, 0.3464, 0.6205], ["Y", 0.4958, 0.0987, 0.7092], ["O", 0.9055, 0.9864, 0.8519], ["O", 0.3731, 0.5508, 0.8459], ["O", 0.3451, 0.1715, 0.6237], ["Y", 0.0227, 0.1448, 0.8165], ["O", 0.6813, 0.2871, 0.7265], ["O", 0.1387, 0.8117, 0.9603], ["Zn", 0.5535, 0.1038, 0.8203]]}, "structure_after_r2scan": {"lattice_angstrom": [[9.567, 5.524, 0.0], [-9.567, 5.524, 0.0], [0.0, 0.0, 48.067]], "sites_fractional": [["Ga", 0.9991, 0.5045, 0.5828], ["Ga", 0.1628, 0.8318, 0.5833], ["Ga", 0.001, 0.0009, 0.5841], ["Ga", 0.1627, 0.3383, 0.5832], ["Ga", 0.334, 0.6674, 0.5859], ["Ga", 0.3333, 0.1668, 0.5837], ["Ga", 0.4954, 0.497, 0.586], ["Ga", 0.6648, 0.8318, 0.5854], ["Ga", 0.4941, 0.9961, 0.582], ["Ga", 0.6667, 0.3341, 0.5827], ["Ga", 0.8285, 0.6697, 0.5839], ["Ga", 0.8319, 0.1659, 0.5835], ["N", 0.1689, 0.6675, 0.5706], ["N", 0.3289, 0.9998, 0.5699], ["N", 0.1673, 0.1706, 0.571], ["N", 0.3332, 0.5015, 0.5709], ["N", 0.4997, 0.8309, 0.5706], ["N", 0.4988, 0.334, 0.5709], ["N", 0.6596, 0.6646, 0.5712], ["N", 0.8314, 0.9983, 0.5712], ["N", 0.6638, 0.1647, 0.5702], ["N", 0.8323, 0.5039, 0.5702], ["N", 0.9981, 0.8343, 0.5699], ["N", 0.9946, 0.3348, 0.57], ["Ga", 0.1679, 0.667, 0.53], ["Ga", 0.3324, 0.0001, 0.5295], ["Ga", 0.1669, 0.1672, 0.5301], ["Ga", 0.3341, 0.5008, 0.5304], ["Ga", 0.5, 0.832, 0.5301], ["Ga", 0.4997, 0.334, 0.5301], ["Ga", 0.6652, 0.6663, 0.5304], ["Ga", 0.8327, 0.9992, 0.5303], ["Ga", 0.6665, 0.1664, 0.5297], ["Ga", 0.8335, 0.5011, 0.5297], ["Ga", 0.9997, 0.8335, 0.5298], ["Ga", 0.9992, 0.3335, 0.5296], ["N", 0.0, 0.5, 0.5164], ["N", 0.1667, 0.8333, 0.5164], ["N", 0.0, 0.0, 0.5164], ["N", 0.1667, 0.3333, 0.5164], ["N", 0.3333, 0.6667, 0.5164], ["N", 0.3333, 0.1667, 0.5164], ["N", 0.5, 0.5, 0.5164], ["N", 0.6667, 0.8333, 0.5164], ["N", 0.5, 0.0, 0.5164], ["N", 0.6667, 0.3333, 0.5164], ["N", 0.8333, 0.6667, 0.5164], ["N", 0.8333, 0.1667, 0.5164], ["Ga", 0.0, 0.5, 0.4756], ["Ga", 0.1667, 0.8333, 0.4756], ["Ga", 0.0, 0.0, 0.4756], ["Ga", 0.1667, 0.3333, 0.4756], ["Ga", 0.3333, 0.6667, 0.4756], ["Ga", 0.3333, 0.1667, 0.4756], ["Ga", 0.5, 0.5, 0.4756], ["Ga", 0.6667, 0.8333, 0.4756], ["Ga", 0.5, 0.0, 0.4756], ["Ga", 0.6667, 0.3333, 0.4756], ["Ga", 0.8333, 0.6667, 0.4756], ["Ga", 0.8333, 0.1667, 0.4756], ["N", 0.1667, 0.6667, 0.4623], ["N", 0.3333, 1.0, 0.4623], ["N", 0.1667, 0.1667, 0.4623], ["N", 0.3333, 0.5, 0.4623], ["N", 0.5, 0.8333, 0.4623], ["N", 0.5, 0.3333, 0.4623], ["N", 0.6667, 0.6667, 0.4623], ["N", 0.8333, 1.0, 0.4623], ["N", 0.6667, 0.1667, 0.4623], ["N", 0.8333, 0.5, 0.4623], ["N", 0.0, 0.8333, 0.4623], ["N", 1.0, 0.3333, 0.4623], ["Ga", 0.1667, 0.6667, 0.4216], ["Ga", 0.3333, 1.0, 0.4216], ["Ga", 0.1667, 0.1667, 0.4216], ["Ga", 0.3333, 0.5, 0.4216], ["Ga", 0.5, 0.8333, 0.4216], ["Ga", 0.5, 0.3333, 0.4216], ["Ga", 0.6667, 0.6667, 0.4216], ["Ga", 0.8333, 1.0, 0.4216], ["Ga", 0.6667, 0.1667, 0.4216], ["Ga", 0.8333, 0.5, 0.4216], ["Ga", 0.0, 0.8333, 0.4216], ["Ga", 1.0, 0.3333, 0.4216], ["N", 0.0, 0.5, 0.4083], ["N", 0.1667, 0.8333, 0.4083], ["N", 0.0, 0.0, 0.4083], ["N", 0.1667, 0.3333, 0.4083], ["N", 0.3333, 0.6667, 0.4083], ["N", 0.3333, 0.1667, 0.4083], ["N", 0.5, 0.5, 0.4083], ["N", 0.6667, 0.8333, 0.4083], ["N", 0.5, 0.0, 0.4083], ["N", 0.6667, 0.3333, 0.4083], ["N", 0.8333, 0.6667, 0.4083], ["N", 0.8333, 0.1667, 0.4083], ["Ga", 0.0, 0.5, 0.3676], ["Ga", 0.1667, 0.8333, 0.3676], ["Ga", 0.0, 0.0, 0.3676], ["Ga", 0.1667, 0.3333, 0.3676], ["Ga", 0.3333, 0.6667, 0.3676], ["Ga", 0.3333, 0.1667, 0.3676], ["Ga", 0.5, 0.5, 0.3676], ["Ga", 0.6667, 0.8333, 0.3676], ["Ga", 0.5, 0.0, 0.3676], ["Ga", 0.6667, 0.3333, 0.3676], ["Ga", 0.8333, 0.6667, 0.3676], ["Ga", 0.8333, 0.1667, 0.3676], ["N", 0.1667, 0.6667, 0.3543], ["N", 0.3333, 1.0, 0.3543], ["N", 0.1667, 0.1667, 0.3543], ["N", 0.3333, 0.5, 0.3543], ["N", 0.5, 0.8333, 0.3543], ["N", 0.5, 0.3333, 0.3543], ["N", 0.6667, 0.6667, 0.3543], ["N", 0.8333, 1.0, 0.3543], ["N", 0.6667, 0.1667, 0.3543], ["N", 0.8333, 0.5, 0.3543], ["N", 0.0, 0.8333, 0.3543], ["N", 1.0, 0.3333, 0.3543], ["H", 0.3333, 1.0, 0.333], ["H", 0.1667, 0.1667, 0.333], ["H", 0.3333, 0.5, 0.333], ["H", 0.5, 0.8333, 0.333], ["H", 0.6667, 0.6667, 0.333], ["H", 0.6667, 0.1667, 0.333], ["H", 0.8333, 0.5, 0.333], ["H", 0.0, 0.8333, 0.333], ["H", 1.0, 0.3333, 0.333], ["Ga", 0.003, 0.4926, 0.0001], ["Ga", 0.1636, 0.8286, 0.9991], ["Ga", 0.0025, 0.9987, 0.0002], ["Ga", 0.1685, 0.3294, 0.0017], ["Ga", 0.3354, 0.6678, 0.0004], ["Ga", 0.3375, 0.1683, 0.9999], ["Ga", 0.507, 0.4987, 0.0001], ["Ga", 0.6651, 0.8328, 0.9964], ["Ga", 0.5003, 0.0028, 0.9998], ["Ga", 0.6756, 0.3399, 0.0007], ["Ga", 0.8316, 0.6722, 0.0006], ["Ga", 0.835, 0.1634, 0.0003], ["N", 0.1674, 0.6643, 0.0128], ["N", 0.3315, 0.9974, 0.0125], ["N", 0.1702, 0.1646, 0.0138], ["N", 0.3376, 0.5002, 0.0128], ["N", 0.5023, 0.8363, 0.0124], ["N", 0.5046, 0.3324, 0.0136], ["N", 0.664, 0.6697, 0.0132], ["N", 0.8326, 0.9957, 0.0124], ["N", 0.6696, 0.1681, 0.0129], ["N", 0.841, 0.5055, 0.0134], ["N", 0.0027, 0.8343, 0.014], ["N", 0.0009, 0.3281, 0.0141], ["Ga", 0.1666, 0.6667, 0.0537], ["Ga", 0.3327, 0.9993, 0.0535], ["Ga", 0.167, 0.1659, 0.0542], ["Ga", 0.3344, 0.5004, 0.0538], ["Ga", 0.5013, 0.8341, 0.0534], ["Ga", 0.5004, 0.3332, 0.0541], ["Ga", 0.6662, 0.6678, 0.0537], ["Ga", 0.8327, 0.9986, 0.0534], ["Ga", 0.667, 0.1669, 0.0538], ["Ga", 0.8347, 0.5013, 0.0539], ["Ga", 0.0006, 0.8336, 0.054], ["Ga", 0.9998, 0.3327, 0.0544], ["N", 0.0, 0.5, 0.0673], ["N", 0.1667, 0.8333, 0.0673], ["N", 0.0, 0.0, 0.0673], ["N", 0.1667, 0.3333, 0.0673], ["N", 0.3333, 0.6667, 0.0673], ["N", 0.3333, 0.1667, 0.0673], ["N", 0.5, 0.5, 0.0673], ["N", 0.6667, 0.8333, 0.0673], ["N", 0.5, 0.0, 0.0673], ["N", 0.6667, 0.3333, 0.0673], ["N", 0.8333, 0.6667, 0.0673], ["N", 0.8333, 0.1667, 0.0673], ["Ga", 0.0, 0.5, 0.1081], ["Ga", 0.1667, 0.8333, 0.1081], ["Ga", 0.0, 0.0, 0.1081], ["Ga", 0.1667, 0.3333, 0.1081], ["Ga", 0.3333, 0.6667, 0.1081], ["Ga", 0.3333, 0.1667, 0.1081], ["Ga", 0.5, 0.5, 0.1081], ["Ga", 0.6667, 0.8333, 0.1081], ["Ga", 0.5, 0.0, 0.1081], ["Ga", 0.6667, 0.3333, 0.1081], ["Ga", 0.8333, 0.6667, 0.1081], ["Ga", 0.8333, 0.1667, 0.1081], ["N", 0.1667, 0.6667, 0.1214], ["N", 0.3333, 1.0, 0.1214], ["N", 0.1667, 0.1667, 0.1214], ["N", 0.3333, 0.5, 0.1214], ["N", 0.5, 0.8333, 0.1214], ["N", 0.5, 0.3333, 0.1214], ["N", 0.6667, 0.6667, 0.1214], ["N", 0.8333, 1.0, 0.1214], ["N", 0.6667, 0.1667, 0.1214], ["N", 0.8333, 0.5, 0.1214], ["N", 0.0, 0.8333, 0.1214], ["N", 1.0, 0.3333, 0.1214], ["Ga", 0.1667, 0.6667, 0.1621], ["Ga", 0.3333, 1.0, 0.1621], ["Ga", 0.1667, 0.1667, 0.1621], ["Ga", 0.3333, 0.5, 0.1621], ["Ga", 0.5, 0.8333, 0.1621], ["Ga", 0.5, 0.3333, 0.1621], ["Ga", 0.6667, 0.6667, 0.1621], ["Ga", 0.8333, 1.0, 0.1621], ["Ga", 0.6667, 0.1667, 0.1621], ["Ga", 0.8333, 0.5, 0.1621], ["Ga", 0.0, 0.8333, 0.1621], ["Ga", 1.0, 0.3333, 0.1621], ["N", 0.0, 0.5, 0.1754], ["N", 0.1667, 0.8333, 0.1754], ["N", 0.0, 0.0, 0.1754], ["N", 0.1667, 0.3333, 0.1754], ["N", 0.3333, 0.6667, 0.1754], ["N", 0.3333, 0.1667, 0.1754], ["N", 0.5, 0.5, 0.1754], ["N", 0.6667, 0.8333, 0.1754], ["N", 0.5, 0.0, 0.1754], ["N", 0.6667, 0.3333, 0.1754], ["N", 0.8333, 0.6667, 0.1754], ["N", 0.8333, 0.1667, 0.1754], ["Ga", 0.0, 0.5, 0.2161], ["Ga", 0.1667, 0.8333, 0.2161], ["Ga", 0.0, 0.0, 0.2161], ["Ga", 0.1667, 0.3333, 0.2161], ["Ga", 0.3333, 0.6667, 0.2161], ["Ga", 0.3333, 0.1667, 0.2161], ["Ga", 0.5, 0.5, 0.2161], ["Ga", 0.6667, 0.8333, 0.2161], ["Ga", 0.5, 0.0, 0.2161], ["Ga", 0.6667, 0.3333, 0.2161], ["Ga", 0.8333, 0.6667, 0.2161], ["Ga", 0.8333, 0.1667, 0.2161], ["N", 0.1667, 0.6667, 0.2294], ["N", 0.3333, 1.0, 0.2294], ["N", 0.1667, 0.1667, 0.2294], ["N", 0.3333, 0.5, 0.2294], ["N", 0.5, 0.8333, 0.2294], ["N", 0.5, 0.3333, 0.2294], ["N", 0.6667, 0.6667, 0.2294], ["N", 0.8333, 1.0, 0.2294], ["N", 0.6667, 0.1667, 0.2294], ["N", 0.8333, 0.5, 0.2294], ["N", 0.0, 0.8333, 0.2294], ["N", 1.0, 0.3333, 0.2294], ["H", 0.3333, 1.0, 0.2507], ["H", 0.1667, 0.1667, 0.2507], ["H", 0.3333, 0.5, 0.2507], ["H", 0.5, 0.8333, 0.2507], ["H", 0.6667, 0.6667, 0.2507], ["H", 0.6667, 0.1667, 0.2507], ["H", 0.8333, 0.5, 0.2507], ["H", 0.0, 0.8333, 0.2507], ["H", 1.0, 0.3333, 0.2507], ["Y", 0.3439, 0.4945, 0.9435], ["Y", 0.3857, 0.4397, 0.7031], ["O", 0.9532, 0.7495, 0.6724], ["O", 0.8781, 0.5478, 0.7286], ["O", 0.9508, 0.2718, 0.8427], ["O", 0.3602, 0.1104, 0.742], ["O", 0.9002, 0.3483, 0.6725], ["Zn", 0.9793, 0.6764, 0.637], ["O", 0.5035, 0.0167, 0.9608], ["O", 0.4758, 0.6648, 0.6844], ["Y", 0.4755, 0.7423, 0.829], ["Y", 0.6794, 0.1863, 0.938], ["O", 0.0249, 0.9512, 0.8002], ["O", 0.1902, 0.225, 0.85], ["O", 0.1188, 0.5722, 0.854], ["O", 0.3393, 0.2376, 0.6793], ["O", 0.2103, 0.3023, 0.7933], ["O", 0.3468, 0.6696, 0.9616], ["O", 0.1699, 0.6509, 0.6856], ["Y", 0.9564, 0.4591, 0.8235], ["O", 0.5265, 0.4645, 0.7454], ["Y", 0.7546, 0.2004, 0.7631], ["O", 0.9484, 0.1003, 0.9091], ["O", 0.5355, 0.1163, 0.6672], ["O", 0.7528, 0.9782, 0.6813], ["O", 0.3278, 0.8416, 0.9016], ["Y", 0.8159, 0.1039, 0.8771], ["O", 0.7692, 0.358, 0.7918], ["O", 0.8132, 0.5332, 0.8421], ["Zn", 0.2388, 0.6573, 0.7676], ["Y", 0.9459, 0.6181, 0.9454], ["O", 0.9957, 0.5168, 0.6222], ["O", 0.1548, 0.8242, 0.6215], ["O", 0.2575, 0.9446, 0.6931], ["O", 0.0356, 0.0617, 0.6776], ["O", 0.8251, 0.6855, 0.9634], ["Y", 0.1725, 0.4132, 0.8656], ["O", 0.8367, 0.1577, 0.9612], ["O", 0.1742, 0.3313, 0.9635], ["O", 0.515, 0.4235, 0.8038], ["Zn", 0.1952, 0.9752, 0.8205], ["O", 0.6886, 0.826, 0.7471], ["O", 0.3368, 0.6561, 0.6246], ["O", 0.4683, 0.9679, 0.6196], ["O", 0.4214, 0.7067, 0.7858], ["Zn", 0.6254, 0.8292, 0.7056], ["O", 0.6627, 0.8342, 0.6257], ["Zn", 0.3324, 0.6933, 0.7061], ["Y", 0.8668, 0.8676, 0.651], ["O", 0.2322, 0.2723, 0.7348], ["O", 0.4866, 0.4844, 0.6253], ["O", 0.9291, 0.2723, 0.7298], ["Y", 0.1801, 0.2062, 0.6443], ["O", 0.1958, 0.997, 0.8938], ["Zn", 0.8585, 0.3855, 0.7084], ["Zn", 0.0286, 0.8304, 0.7698], ["O", 0.5093, 0.4812, 0.9614], ["Zn", 0.8887, 0.5311, 0.7682], ["Y", 0.3744, 0.2747, 0.7692], ["Y", 0.1269, 0.7407, 0.8792], ["O", 0.0111, 0.0068, 0.9617], ["O", 0.0129, 0.0169, 0.6222], ["Y", 0.8691, 0.7703, 0.8289], ["O", 0.8439, 0.67, 0.7844], ["O", 0.4784, 0.934, 0.8448], ["O", 0.9044, 0.1258, 0.7764], ["Y", 0.1576, 0.5135, 0.65], ["Zn", 0.665, 0.4482, 0.7215], ["O", 0.0526, 0.5019, 0.7817], ["Zn", 0.8349, 0.3415, 0.6353], ["Zn", 0.5353, 0.8581, 0.7605], ["O", 0.9256, 0.6086, 0.9006], ["O", 0.3463, 0.1721, 0.961], ["Zn", 0.3516, 0.9781, 0.7695], ["O", 0.6924, 0.3559, 0.9622], ["O", 0.5928, 0.4694, 0.6877], ["Y", 0.7522, 0.4081, 0.8827], ["Y", 0.0624, 0.7406, 0.7062], ["O", 0.829, 0.6945, 0.6214], ["Zn", 0.3485, 0.3745, 0.8258], ["Y", 0.6245, 0.6356, 0.7764], ["Y", 0.9508, 0.1959, 0.6891], ["O", 0.8202, 0.1656, 0.6223], ["O", 0.5533, 0.0286, 0.7791], ["Y", 0.0138, 0.3094, 0.9346], ["O", 0.1463, 0.349, 0.6208], ["O", 0.8484, 0.2964, 0.9022], ["Y", 0.1781, 0.0049, 0.9396], ["O", 0.008, 0.9165, 0.7363], ["O", 0.0851, 0.8267, 0.8433], ["Zn", 0.5184, 0.327, 0.9454], ["O", 0.4832, 0.88, 0.7223], ["O", 0.6579, 0.853, 0.9573], ["O", 0.2714, 0.555, 0.7368], ["O", 0.3606, 0.0961, 0.8029], ["Y", 0.317, 0.9792, 0.6461], ["O", 0.1867, 0.8006, 0.7619], ["O", 0.203, 0.4338, 0.9087], ["Y", 0.4536, 0.0482, 0.8812], ["Y", 0.5336, 0.3422, 0.6505], ["Zn", 0.0812, 0.0566, 0.8755], ["Y", 0.4692, 0.8493, 0.9353], ["Y", 0.6446, 0.0159, 0.6448], ["O", 0.5642, 0.2656, 0.9087], ["Y", 0.1187, 0.3583, 0.7563], ["O", 0.1746, 0.3615, 0.6783], ["O", 0.6664, 0.7477, 0.8171], ["Zn", 0.6494, 0.3856, 0.8203], ["Zn", 0.4991, 0.6552, 0.6407], ["Zn", 0.8853, 0.9686, 0.7545], ["Zn", 0.8439, 0.9831, 0.9448], ["Y", 0.1856, 0.0837, 0.7101], ["O", 0.6147, 0.2335, 0.8488], ["O", 0.0009, 0.47, 0.9616], ["O", 0.6173, 0.0212, 0.9031], ["O", 0.6751, 0.3377, 0.6208], ["Y", 0.4803, 0.0717, 0.7096], ["O", 0.9059, 0.9807, 0.8528], ["O", 0.3725, 0.5362, 0.8464], ["O", 0.3394, 0.1653, 0.6233], ["Y", 0.0172, 0.137, 0.8162], ["O", 0.6689, 0.2624, 0.7275], ["O", 0.1422, 0.8149, 0.96], ["Zn", 0.5252, 0.0837, 0.8184]]}, "definitions": "The barrier for holes is the channel's valence edge less the insulator's, and that for electrons is the insulator's conduction edge less the channel's. By our own rule, the glass's valence edge passes over one filled level for every 20 anions, which in oxides usually puts it 0.2 to 0.7 eV under the highest, and with nitrogen can put it further. Its conduction edge passes over up to as many empty levels that are spread over fewer than ten atoms.", "run_times": ["r²SCAN and HSE06 on the channel's crystal (4 atoms): 11 s on 16 vCPUs (Intel Xeon).", "melt, quench and vibrations of the glass with PET-MAD, 6 runs (108 atoms): 1,004 to 2,085 s each on 4 vCPUs (AMD EPYC, Intel Xeon).", "r²SCAN relaxation of the glass in the DFT code, 6 runs (108 atoms): 96 to 757 s each on 16 vCPUs (AMD EPYC, Intel Xeon).", "levels of the glass in the DFT code, once with HSE06 and twice with dielectric-dependent PBE0, 6 runs (108 atoms): 250 to 491 s each on 16 vCPUs (AMD EPYC, Intel Xeon).", "melt and quench of the insulator on the channel with PET-MAD, 10 runs (292 atoms): 1,093 to 6,778 s each on 16 vCPUs (AMD EPYC, Intel Xeon).", "r²SCAN relaxation of the stack in the DFT code, 10 runs (382 atoms): 289 to 1,125 s each on 16 vCPUs (AMD EPYC, Intel Xeon)."]}